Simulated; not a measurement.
{"series": "HfO2 with n Ce on cation sites, in a cell of 32 formula units, as a (111) film at +2% strain", "what_changes": "the number n", "about": "These values are gathered from the members' own records, and the series may have further members that aren't given here. A pair of members is compared in the methods that have both. The methods disagree on it if two put it in opposite orders, each by more than any stated margin, and it's otherwise too close to tell if one is within that margin. Signs are counted likewise. A percentage is null where the mean size is within the margin. Agreement between methods doesn't show that they're right.", "quantities": [{"quantity": "the monoclinic (P2₁/c) phase's energy over that of the polar phase in the film's named orientation, in meV per formula unit"}, {"quantity": "the tetragonal (P4₂/nmc) phase's energy over that of the polar phase in the film's named orientation, in meV per formula unit"}, {"quantity": "the best-oriented polar phase's energy over that of the polar phase in the film's named orientation, in meV per formula unit"}, {"quantity": "the polar phase's gap, in eV", "methods_and_checks": ["DFT, from structures that the learned potential PET-MAD proposed. Each semilocal functional has its own relaxations, and any other method is a single point on those of r²SCAN+rVV10. A film is a bulk cell, strained from its own composition's stress-free polar phase. The gap counts a defect's level. The nearest checks against measurements follow. The HSE06 gap, against a film of Hf0.5Zr0.5O2: 6% too high on 1 value (mark 10%). This met our marks."], "agreement": {"margin": 0.03, "all methods": {"on_each_pair's_order": {"agree": 3, "disagree": 0}}}}, {"quantity": "the barrier to uniform reversal by the tetragonal structure, in meV per formula unit"}, {"quantity": "the barrier to uniform reversal across the cation planes, in meV per formula unit"}, {"quantity": "the barrier on the lowest free path found, in meV per formula unit"}, {"quantity": "the polarisation that reverses by the tetragonal structure, in μC/cm²", "methods_and_checks": ["DFT, from structures that the learned potential PET-MAD proposed. Each semilocal functional has its own relaxations, and any other method is a single point on those of r²SCAN+rVV10. A film is a bulk cell, strained from its own composition's stress-free polar phase. The nearest checks against measurements follow, for r²SCAN+rVV10. The polarisation by the tetragonal route, against spontaneous ones inferred from Y-doped HfO2 films: 12% off on 3 values (mark 20%). This met our marks. That polarisation, against √3 times the remanent one of (111) HfO2 films with Ce, Y or Zr: 2.1 times as large on 5 values (mark 20%); the changes are 46% off; 2 of 2 go the right way. This missed our marks. A remanent value counts only the part of a film that is polar and switches."], "agreement": {"margin": 0.3, "all methods": {"on_each_pair's_order": {"agree": 3, "disagree": 0}}}}, {"quantity": "the polarisation that reverses across the cation planes, in μC/cm²", "methods_and_checks": ["DFT, from structures that the learned potential PET-MAD proposed. Each semilocal functional has its own relaxations, and any other method is a single point on those of r²SCAN+rVV10. A film is a bulk cell, strained from its own composition's stress-free polar phase. The nearest checks against measurements follow, for r²SCAN+rVV10. The polarisation by the tetragonal route, against spontaneous ones inferred from Y-doped HfO2 films: 12% off on 3 values (mark 20%). This met our marks. That polarisation, against √3 times the remanent one of (111) HfO2 films with Ce, Y or Zr: 2.1 times as large on 5 values (mark 20%); the changes are 46% off; 2 of 2 go the right way. This missed our marks. A remanent value counts only the part of a film that is polar and switches."], "agreement": {"margin": 0.3, "all methods": {"on_each_pair's_order": {"agree": 3, "disagree": 0}}}}]}